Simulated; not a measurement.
{"formula": "LaPO4", "space_group": "P2_1/c", "property": "the elastic constants, and the bulk, shear and Young's moduli", "method": {"name": "small strains, starting from the crystal as relaxed in optB88-vdW", "program": "VASP 6.6.1", "run_in": "optB88-vdW", "as_run": ["VASP strained the relaxed crystal, in optB88-vdW."], "in_general": "The cell is strained slightly along each independent direction, its atoms are relaxed, and the elastic constants are read from the stresses, in the ground state's own method and magnetic order. The moduli are Hill's means for a dense polycrystal at 0 K. They say how a perfect crystal gives at first, and nothing of when it yields or breaks. Our DFT code, VASP or ABINIT gives the forces and stresses, and our own scripts fit the constants to them. Outside our DFT code they also relax the atoms, and they correct VASP's stress for its cutoff."}, "notes": ["VASP strained the relaxed crystal, in optB88-vdW."], "structure": {"cell": {"a": 6.535, "b": 7.102, "c": 8.317, "beta": 126.58}, "sites": [["La", "4e", 0.1801, 0.1597, 0.2814], ["P", "4e", 0.3094, 0.6637, 0.196], ["O", "4e", 0.1179, 0.668, 0.6193], ["O", "4e", 0.1961, 0.5072, 0.2515], ["O", "4e", 0.3301, 0.6075, 0.0257], ["O", "4e", 0.4149, 0.2144, 0.1272]], "relaxed_in": "optB88-vdW", "starting_structure": "a measured one from the Crystallography Open Database"}, "values": {"bulk_modulus_in_GPa": 114, "shear_modulus_in_GPa": 52, "Young's_modulus_in_GPa": 136}, "notes_on_the_results": {"notes": ["Elastic constants in GPa (atoms relaxed under strains of about 1%, x along a and y in the plane of a and b): C₁₁ = 243, C₁₂ = 71.0, C₁₃ = 67.8, C₂₂ = 207, C₂₃ = 68.6, C₃₃ = 185, C₄₄ = 46.5, C₅₅ = 42.0, C₆₆ = 45.2, C₁₅ = −2.5, C₂₅ = −16.4, C₃₅ = −16.3, C₄₆ = −12.4.", "A polycrystal, by Hill's mean: bulk modulus 114 GPa, shear modulus 52.4 GPa, Young's modulus 136 GPa, Poisson's ratio 0.30."]}, "run_times": {"this_calculation": ["The learned potential PET-OMat, finite-difference Hessian to precondition DFT's relaxation, 9 runs (24 atoms): 9 to 18 s each on 4 vCPUs (AMD EPYC), summing to 2.0 min.", "VASP, optB88-vdW relaxation in a fixed cell for the elastic constants, 9 runs (24 atoms, 60 k-points): from 6.3 min to 17 min (both of those: 3 steps) on 32 vCPUs, summing to 97 min.", "Together these used 52 vCPU-hours."]}}